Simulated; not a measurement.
{"formula": "Y5In2Te2", "space_group": "Cmce", "property": "orbital make-up of the electronic states", "method": {"name": "r²SCAN+rVV10, with Löwdin's projections of the states", "program": "our DFT code", "known_error": "In our tests on 61 crystals, our DFT code and VASP agreed within 0.05 eV on a centre and 1 point on a share nine times in ten, but another choice of orbitals often changes a share by 10 to 60% of itself, and typically moves a centre by 0.1 eV, or by 0.3 for an early metal's d and 0.7 for a metal's p."}, "notes": ["Our DFT code projects the states on free atoms' orbitals, made orthogonal by Löwdin's method, and our own script averages over energy, so counts and shares are approximate.", "A shell's centre is the mean energy of the middle 80% of its filled states, over all its element's atoms, and its marks are the means around their 10% and 90% points. Its count includes its share of the bonds, so a formally empty shell has one too.", "Energies are from the Fermi level, and states are counted down to −17 eV. A shell may have gaps between its marks, so its centre is a mean and needn't be a level. Weight in a distant band can pull a mark far out, and the centre too.", "Densities of states are of both spins, and are converged to about 5%, except beside narrow peaks and in dips. Those at the Fermi level are averaged over about 0.1 eV, so beside a steep edge they take in its tail.", "The rest of the states lies in shells that aren't named, such as most elements' outer s, or in no orbital, as between the atoms. Most metals' empty p shells aren't projected on, so their neighbours' counts and shares take in part of that weight.", "The d shell of Y is wide enough to take in part of the neighbours' states, so its weight in the filled states and at the Fermi level can be too high.", "These states are calculated without spin–orbit coupling, which would split In 5p and Te 5p.", "The remaining notes are on the crystal's structure and ground state.", "r²SCAN+rVV10 can give a metal moments that are too large, or that the real one lacks, and can choose the wrong order."], "values": {"filled_shells": {"Y 4d": {"electrons_per_atom": 2.1, "centre_eV": -2.11, "lower_mark_eV": -6.4, "upper_mark_eV": -0.3}, "In 5s": {"electrons_per_atom": 1.1, "centre_eV": -5.84, "lower_mark_eV": -7.1, "upper_mark_eV": -3.8}, "In 5p": {"electrons_per_atom": 2.6, "centre_eV": -1.76, "lower_mark_eV": -4.7, "upper_mark_eV": -0.8}, "Te 5s": {"electrons_per_atom": 1.6, "centre_eV": -12.54, "lower_mark_eV": -12.8, "upper_mark_eV": -12.0}, "Te 5p": {"electrons_per_atom": 4.5, "centre_eV": -4.27, "lower_mark_eV": -5.2, "upper_mark_eV": -3.0}}, "states_at_the_fermi_level_per_eV_per_atom": 0.41, "mean_states_per_eV_per_atom_in_ranges_from_the_fermi_level": {"−1.5 to 0 eV": 0.64, "−0.3 to 0 eV": 0.53, "0 to 0.3 eV": 0.54, "0 to 1.5 eV": 0.71}, "shares_at_the_fermi_level_percent": {"Y 4d": 85, "In 5p": 5, "Te 5p": 2, "the rest": 8}, "states_at_the_fermi_level_per_eV_per_atom_of_its_element": {"Y 4d": 0.63, "In 5s": 0.007, "In 5p": 0.091, "Te 5s": 0.006, "Te 5p": 0.034}}, "structure": {"cell": {"a": 15.413, "b": 8.122, "c": 8.115}, "sites": [["Y", "4a", 0, 0, 0], ["Y", "16g", 0.1346, 0.1686, 0.3318], ["In", "8f", 0, 0.1286, 0.6277], ["Te", "8d", 0.2037, 0, 0]], "relaxed_in": "r²SCAN+rVV10", "starting_structure": "a calculated one from the Alexandria database"}, "ground_state": {"method": "r²SCAN+rVV10", "program": "our DFT code", "energy_above_hull_meV_per_atom": 0, "magnetic_order": "ferromagnetic"}, "notes_on_the_results": {"notes": ["Within 1.5 eV of the Fermi level the density of states, per eV and atom and averaged over about 0.1 eV, is highest (1.10) at −1.00 eV. It stays above half of that from −1.43 to −0.83 eV. Within 1.5 eV of the Fermi level it is lowest (0.40) at +0.05 eV."]}, "run_times": {"this_property": ["Our DFT code, r²SCAN+rVV10 single point with density of states, 2 runs (18 atoms, 5×5×5 k-mesh, 648-point k-mesh for the density of states, spin-polarised): 1.8 to 5.0 min each on 16 vCPUs (AMD EPYC)."]}}